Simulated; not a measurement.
{"material": "amorphous B₀.₆Y₀.₄O₀.₉₁N₀.₃₉ on 4H-SiC", "family": "amorphous insulators on GaN and silicon carbide", "design": {"channel": "4H-SiC", "host": "B", "guest": "Y", "share": 0.4, "nitrogen": 0.3}, "what": "one periodic stack of amorphous B₀.₆Y₀.₄O₀.₉₁N₀.₃₉ and 4H-SiC(0001), with two interfaces", "formula": "Y20B30C120H24N22O54Si120", "method": "Quenched from the melt with the learned potential PET-MAD, and partly relaxed in r²SCAN with the channel's inner planes held. The barriers use this stack's line-up, HSE06 edges for the channel, and dielectric-dependent PBE0 edges for the vibrating glass. The channel is two mirrored halves, whose backs are capped with hydrogen and face each other across a gap.", "check_against_measurements": {"summary": "Barriers for holes were compared with 18 photoemission values from three groups, mostly of simple oxides on GaN. A change of insulator within one group's values was 0.63 eV off, against 1.03 eV for predicting no change, but among the metal oxides alone it was hardly better than predicting no change. Barriers for electrons failed the same check (1.6 eV off, no better than no change), and oxynitrides, the interface's own dipole and the other properties are unchecked.", "properties": {"barrier for holes": {"bar": "missed, with an error in a change of 0.63 eV, where 0.5 was allowed and predicting no change gives 1.03", "least_change_taken_as_resolved": "0.65 eV"}}, "failed": {"barrier for electrons": "an error in a change of 1.63 eV, against a bar of 0.50 and 1.60 for predicting no change"}}, "known_limit": "Against 12 measured cases on GaN and SiC, ten of this method's conduction edges were within about 0.8 eV, as often high as low. MgO's was about 3 eV too low, and that of an oxide of Al and Ti 1.5 eV too high. So a change in the barrier for electrons between insulators was no better than predicting none.", "caveats": ["By our own rule, a cell is partly crystallised if its cations' strongest Bragg peak is over half a perfect crystal's. Glassy ones have 0.15 to 0.4 of it, and some lie between.", "The hybrid's gaps of these glasses can miss those of real films by about 2 eV either way. Silica's is 9.9 eV against a measured 8.9 (Afanas'ev and Stesmans, 2000), and MgO's barriers on GaN are 2.3 eV for holes and 0.1 for electrons, against a measured 1.2 and 2.8 (Supardan and colleagues, 2019)."], "quench_ps": 13.8, "partly_crystallised": false, "strongest_bragg_peak_of_the_cations": 0.172, "barriers_ev": {"electrons": 0.548, "holes": 1.928}, "r2scan_gap_at_one_k_point_ev": 2.387, "largest_force_left_ev_angstrom": 0.142, "structure_from_learned_potential": {"lattice_angstrom": [[9.228, 5.328, 0.0], [-9.228, 5.328, 0.0], [0.0, 0.0, 45.422]], "sites_fractional": [["Si", 0.9999, 0.4971, 0.6029], ["Si", 0.1607, 0.8302, 0.6039], ["Si", 0.0053, 0.9979, 0.603], ["Si", 0.1561, 0.3295, 0.603], ["Si", 0.3377, 0.6673, 0.604], ["Si", 0.3352, 0.1705, 0.6033], ["Si", 0.5018, 0.4933, 0.6038], ["Si", 0.6701, 0.8351, 0.6055], ["Si", 0.4972, 0.9921, 0.6028], ["Si", 0.6609, 0.3272, 0.6023], ["Si", 0.8387, 0.6727, 0.6044], ["Si", 0.8293, 0.1717, 0.6021], ["C", 0.1677, 0.6661, 0.5905], ["C", 0.3313, 0.9987, 0.5912], ["C", 0.1678, 0.1673, 0.5897], ["C", 0.333, 0.4965, 0.5912], ["C", 0.5031, 0.831, 0.5889], ["C", 0.4997, 0.3316, 0.5881], ["C", 0.6668, 0.6659, 0.5914], ["C", 0.8361, 0.0028, 0.5914], ["C", 0.6604, 0.1613, 0.5885], ["C", 0.8319, 0.4995, 0.5911], ["C", 0.0, 0.8323, 0.5876], ["C", 0.9957, 0.3332, 0.5872], ["Si", 0.1668, 0.6666, 0.5484], ["Si", 0.3327, 0.9997, 0.5485], ["Si", 0.1669, 0.1667, 0.548], ["Si", 0.3335, 0.4995, 0.5486], ["Si", 0.5009, 0.8328, 0.5479], ["Si", 0.4998, 0.3332, 0.5473], ["Si", 0.6666, 0.6667, 0.5487], ["Si", 0.8337, 0.0003, 0.5486], ["Si", 0.6654, 0.1655, 0.5474], ["Si", 0.8332, 0.5003, 0.5485], ["Si", 0.9999, 0.8329, 0.5473], ["Si", 0.9993, 0.3334, 0.547], ["C", 0.1667, 0.5, 0.5342], ["C", 0.3333, 0.8333, 0.5342], ["C", 0.1667, 1.0, 0.5342], ["C", 0.3333, 0.3333, 0.5342], ["C", 0.5, 0.6667, 0.5342], ["C", 0.5, 0.1667, 0.5342], ["C", 0.6667, 0.5, 0.5342], ["C", 0.8333, 0.8333, 0.5342], ["C", 0.6667, 1.0, 0.5342], ["C", 0.8333, 0.3333, 0.5342], ["C", 0.0, 0.6667, 0.5342], ["C", 0.0, 0.1667, 0.5342], ["Si", 0.1667, 0.5, 0.4925], ["Si", 0.3333, 0.8333, 0.4925], ["Si", 0.1667, 1.0, 0.4925], ["Si", 0.3333, 0.3333, 0.4925], ["Si", 0.5, 0.6667, 0.4925], ["Si", 0.5, 0.1667, 0.4925], ["Si", 0.6667, 0.5, 0.4925], ["Si", 0.8333, 0.8333, 0.4925], ["Si", 0.6667, 1.0, 0.4925], ["Si", 0.8333, 0.3333, 0.4925], ["Si", 0.0, 0.6667, 0.4925], ["Si", 0.0, 0.1667, 0.4925], ["C", 0.1667, 0.6667, 0.4786], ["C", 0.3333, 0.0, 0.4786], ["C", 0.1667, 0.1667, 0.4786], ["C", 0.3333, 0.5, 0.4786], ["C", 0.5, 0.8333, 0.4786], ["C", 0.5, 0.3333, 0.4786], ["C", 0.6667, 0.6667, 0.4786], ["C", 0.8333, 0.0, 0.4786], ["C", 0.6667, 0.1667, 0.4786], ["C", 0.8333, 0.5, 0.4786], ["C", 0.0, 0.8333, 0.4786], ["C", 0.0, 0.3333, 0.4786], ["Si", 0.1667, 0.6667, 0.437], ["Si", 0.3333, 0.0, 0.437], ["Si", 0.1667, 0.1667, 0.437], ["Si", 0.3333, 0.5, 0.437], ["Si", 0.5, 0.8333, 0.437], ["Si", 0.5, 0.3333, 0.437], ["Si", 0.6667, 0.6667, 0.437], ["Si", 0.8333, 0.0, 0.437], ["Si", 0.6667, 0.1667, 0.437], ["Si", 0.8333, 0.5, 0.437], ["Si", 0.0, 0.8333, 0.437], ["Si", 0.0, 0.3333, 0.437], ["C", 1.0, 0.5, 0.4233], ["C", 0.1667, 0.8333, 0.4233], ["C", 0.0, 0.0, 0.4233], ["C", 0.1667, 0.3333, 0.4233], ["C", 0.3333, 0.6667, 0.4233], ["C", 0.3333, 0.1667, 0.4233], ["C", 0.5, 0.5, 0.4233], ["C", 0.6667, 0.8333, 0.4233], ["C", 0.5, 1.0, 0.4233], ["C", 0.6667, 0.3333, 0.4233], ["C", 0.8333, 0.6667, 0.4233], ["C", 0.8333, 0.1667, 0.4233], ["Si", 1.0, 0.5, 0.3816], ["Si", 0.1667, 0.8333, 0.3816], ["Si", 0.0, 0.0, 0.3816], ["Si", 0.1667, 0.3333, 0.3816], ["Si", 0.3333, 0.6667, 0.3816], ["Si", 0.3333, 0.1667, 0.3816], ["Si", 0.5, 0.5, 0.3816], ["Si", 0.6667, 0.8333, 0.3816], ["Si", 0.5, 1.0, 0.3816], ["Si", 0.6667, 0.3333, 0.3816], ["Si", 0.8333, 0.6667, 0.3816], ["Si", 0.8333, 0.1667, 0.3816], ["C", 0.1667, 0.6667, 0.3677], ["C", 0.3333, 0.0, 0.3677], ["C", 0.1667, 0.1667, 0.3677], ["C", 0.3333, 0.5, 0.3677], ["C", 0.5, 0.8333, 0.3677], ["C", 0.5, 0.3333, 0.3677], ["C", 0.6667, 0.6667, 0.3677], ["C", 0.8333, 0.0, 0.3677], ["C", 0.6667, 0.1667, 0.3677], ["C", 0.8333, 0.5, 0.3677], ["C", 0.0, 0.8333, 0.3677], ["C", 0.0, 0.3333, 0.3677], ["H", 0.1667, 0.6667, 0.3442], ["H", 0.3333, 0.0, 0.3442], ["H", 0.1667, 0.1667, 0.3442], ["H", 0.3333, 0.5, 0.3442], ["H", 0.5, 0.8333, 0.3442], ["H", 0.5, 0.3333, 0.3442], ["H", 0.6667, 0.6667, 0.3442], ["H", 0.8333, 0.0, 0.3442], ["H", 0.6667, 0.1667, 0.3442], ["H", 0.8333, 0.5, 0.3442], ["H", 0.0, 0.8333, 0.3442], ["H", 0.0, 0.3333, 0.3442], ["Si", 0.0007, 0.5038, 0.0021], ["Si", 0.1686, 0.8392, 0.9974], ["Si", 0.001, 0.0052, 0.9987], ["Si", 0.1597, 0.3375, 0.0007], ["Si", 0.3416, 0.6736, 0.9975], ["Si", 0.3363, 0.1729, 0.9996], ["Si", 0.5055, 0.5032, 0.9996], ["Si", 0.6718, 0.8365, 0.0007], ["Si", 0.5067, 0.0059, 0.9981], ["Si", 0.6667, 0.3412, 0.0008], ["Si", 0.8303, 0.6657, 0.0011], ["Si", 0.8311, 0.1707, 0.002], ["C", 0.1716, 0.6727, 0.0121], ["C", 0.3362, 0.0025, 0.0123], ["C", 0.1662, 0.171, 0.0129], ["C", 0.3347, 0.5031, 0.0123], ["C", 0.5038, 0.8385, 0.0131], ["C", 0.5004, 0.3364, 0.0149], ["C", 0.6683, 0.6698, 0.015], ["C", 0.8366, 0.0055, 0.014], ["C", 0.666, 0.1722, 0.0138], ["C", 0.8354, 0.5039, 0.015], ["C", 0.0002, 0.8362, 0.0121], ["C", 0.9964, 0.3358, 0.0156], ["Si", 0.1685, 0.6686, 0.0547], ["Si", 0.3341, 0.0, 0.0545], ["Si", 0.1666, 0.1674, 0.0549], ["Si", 0.334, 0.5008, 0.0547], ["Si", 0.5001, 0.834, 0.0549], ["Si", 0.4998, 0.3337, 0.0557], ["Si", 0.6667, 0.6669, 0.0558], ["Si", 0.8343, 0.0009, 0.0555], ["Si", 0.6658, 0.1674, 0.0555], ["Si", 0.8334, 0.5005, 0.0561], ["Si", 0.0002, 0.834, 0.0548], ["Si", 0.9992, 0.3334, 0.0564], ["C", 0.1667, 0.5, 0.0692], ["C", 0.3333, 0.8333, 0.0692], ["C", 0.1667, 1.0, 0.0692], ["C", 0.3333, 0.3333, 0.0692], ["C", 0.5, 0.6667, 0.0692], ["C", 0.5, 0.1667, 0.0692], ["C", 0.6667, 0.5, 0.0692], ["C", 0.8333, 0.8333, 0.0692], ["C", 0.6667, 1.0, 0.0692], ["C", 0.8333, 0.3333, 0.0692], ["C", 0.0, 0.6667, 0.0692], ["C", 0.0, 0.1667, 0.0692], ["Si", 0.1667, 0.5, 0.1109], ["Si", 0.3333, 0.8333, 0.1109], ["Si", 0.1667, 1.0, 0.1109], ["Si", 0.3333, 0.3333, 0.1109], ["Si", 0.5, 0.6667, 0.1109], ["Si", 0.5, 0.1667, 0.1109], ["Si", 0.6667, 0.5, 0.1109], ["Si", 0.8333, 0.8333, 0.1109], ["Si", 0.6667, 1.0, 0.1109], ["Si", 0.8333, 0.3333, 0.1109], ["Si", 0.0, 0.6667, 0.1109], ["Si", 0.0, 0.1667, 0.1109], ["C", 0.1667, 0.6667, 0.1248], ["C", 0.3333, 0.0, 0.1248], ["C", 0.1667, 0.1667, 0.1248], ["C", 0.3333, 0.5, 0.1248], ["C", 0.5, 0.8333, 0.1248], ["C", 0.5, 0.3333, 0.1248], ["C", 0.6667, 0.6667, 0.1248], ["C", 0.8333, 0.0, 0.1248], ["C", 0.6667, 0.1667, 0.1248], ["C", 0.8333, 0.5, 0.1248], ["C", 0.0, 0.8333, 0.1248], ["C", 0.0, 0.3333, 0.1248], ["Si", 0.1667, 0.6667, 0.1663], ["Si", 0.3333, 0.0, 0.1663], ["Si", 0.1667, 0.1667, 0.1663], ["Si", 0.3333, 0.5, 0.1663], ["Si", 0.5, 0.8333, 0.1663], ["Si", 0.5, 0.3333, 0.1663], ["Si", 0.6667, 0.6667, 0.1663], ["Si", 0.8333, 0.0, 0.1663], ["Si", 0.6667, 0.1667, 0.1663], ["Si", 0.8333, 0.5, 0.1663], ["Si", 0.0, 0.8333, 0.1663], ["Si", 0.0, 0.3333, 0.1663], ["C", 1.0, 0.5, 0.18], ["C", 0.1667, 0.8333, 0.18], ["C", 0.0, 0.0, 0.18], ["C", 0.1667, 0.3333, 0.18], ["C", 0.3333, 0.6667, 0.18], ["C", 0.3333, 0.1667, 0.18], ["C", 0.5, 0.5, 0.18], ["C", 0.6667, 0.8333, 0.18], ["C", 0.5, 1.0, 0.18], ["C", 0.6667, 0.3333, 0.18], ["C", 0.8333, 0.6667, 0.18], ["C", 0.8333, 0.1667, 0.18], ["Si", 1.0, 0.5, 0.2217], ["Si", 0.1667, 0.8333, 0.2217], ["Si", 0.0, 0.0, 0.2217], ["Si", 0.1667, 0.3333, 0.2217], ["Si", 0.3333, 0.6667, 0.2217], ["Si", 0.3333, 0.1667, 0.2217], ["Si", 0.5, 0.5, 0.2217], ["Si", 0.6667, 0.8333, 0.2217], ["Si", 0.5, 1.0, 0.2217], ["Si", 0.6667, 0.3333, 0.2217], ["Si", 0.8333, 0.6667, 0.2217], ["Si", 0.8333, 0.1667, 0.2217], ["C", 0.1667, 0.6667, 0.2356], ["C", 0.3333, 0.0, 0.2356], ["C", 0.1667, 0.1667, 0.2356], ["C", 0.3333, 0.5, 0.2356], ["C", 0.5, 0.8333, 0.2356], ["C", 0.5, 0.3333, 0.2356], ["C", 0.6667, 0.6667, 0.2356], ["C", 0.8333, 0.0, 0.2356], ["C", 0.6667, 0.1667, 0.2356], ["C", 0.8333, 0.5, 0.2356], ["C", 0.0, 0.8333, 0.2356], ["C", 0.0, 0.3333, 0.2356], ["H", 0.1667, 0.6667, 0.2592], ["H", 0.3333, 0.0, 0.2592], ["H", 0.1667, 0.1667, 0.2592], ["H", 0.3333, 0.5, 0.2592], ["H", 0.5, 0.8333, 0.2592], ["H", 0.5, 0.3333, 0.2592], ["H", 0.6667, 0.6667, 0.2592], ["H", 0.8333, 0.0, 0.2592], ["H", 0.6667, 0.1667, 0.2592], ["H", 0.8333, 0.5, 0.2592], ["H", 0.0, 0.8333, 0.2592], ["H", 0.0, 0.3333, 0.2592], ["B", 0.8321, 0.4941, 0.8595], ["N", 0.7723, 0.2528, 0.7655], ["O", 0.9075, 0.444, 0.7143], ["O", 0.0155, 0.9397, 0.7471], ["Y", 0.1797, 0.2238, 0.6748], ["O", 0.3332, 0.0914, 0.8468], ["O", 0.1972, 0.8268, 0.769], ["O", 0.8162, 0.1686, 0.9647], ["O", 0.3249, 0.202, 0.7763], ["O", 0.4133, 0.6461, 0.9002], ["Y", 0.5649, 0.8326, 0.9305], ["B", 0.0086, 0.8367, 0.6493], ["N", 0.8091, 0.6911, 0.7473], ["N", 0.5049, 0.1314, 0.7777], ["B", 0.5808, 0.3711, 0.9116], ["N", 0.1267, 0.349, 0.9637], ["B", 0.8757, 0.312, 0.7022], ["N", 0.1113, 0.3149, 0.639], ["B", 0.4492, 0.8311, 0.6535], ["O", 0.5286, 0.5119, 0.8199], ["O", 0.4955, 0.9651, 0.6392], ["O", 0.9109, 0.6381, 0.8527], ["O", 0.2257, 0.2638, 0.9182], ["B", 0.876, 0.2137, 0.7521], ["O", 0.9375, 0.3545, 0.8078], ["B", 0.6659, 0.4998, 0.9552], ["N", 0.4976, 0.8444, 0.6843], ["O", 0.8117, 0.1033, 0.8549], ["O", 0.6511, 0.5646, 0.7068], ["O", 0.3388, 0.1748, 0.9643], ["B", 0.723, 0.2567, 0.6544], ["O", 0.2776, 0.1204, 0.7058], ["B", 0.4244, 0.0393, 0.8571], ["O", 0.7279, 0.2395, 0.6847], ["Y", 0.0822, 0.4098, 0.8542], ["B", 0.9181, 0.907, 0.6917], ["O", 0.2953, 0.7796, 0.8104], ["O", 0.8977, 0.42, 0.8712], ["N", 0.5589, 0.087, 0.8421], ["B", 0.9539, 0.1438, 0.8517], ["N", 0.0722, 0.444, 0.9185], ["N", 0.8224, 0.2086, 0.6397], ["N", 0.0334, 0.1988, 0.8243], ["B", 0.6845, 0.1033, 0.949], ["O", 0.6306, 0.9946, 0.7811], ["O", 0.5153, 0.4663, 0.6404], ["B", 0.4395, 0.5473, 0.8337], ["O", 0.1396, 0.9673, 0.9005], ["O", 0.687, 0.41, 0.8545], ["N", 0.6319, 0.3011, 0.6401], ["B", 0.4188, 0.2276, 0.707], ["O", 0.7384, 0.8069, 0.8504], ["B", 0.9792, 0.2493, 0.7997], ["O", 0.3621, 0.6783, 0.9612], ["O", 0.6787, 0.4973, 0.921], ["B", 0.0675, 0.4312, 0.9513], ["O", 0.8092, 0.6387, 0.9644], ["Y", 0.2689, 0.2151, 0.8776], ["Y", 0.9597, 0.8157, 0.9336], ["B", 0.433, 0.1919, 0.7622], ["O", 0.1144, 0.8555, 0.8171], ["O", 0.0376, 0.1866, 0.8766], ["Y", 0.3416, 0.0352, 0.9329], ["O", 0.0012, 0.4745, 0.6392], ["Y", 0.6444, 0.9437, 0.827], ["Y", 0.7388, 0.4487, 0.7394], ["B", 0.324, 0.7023, 0.8315], ["N", 0.3724, 0.6252, 0.7439], ["O", 0.356, 0.2036, 0.6397], ["N", 0.3403, 0.4729, 0.858], ["N", 0.4926, 0.2413, 0.9014], ["B", 0.501, 0.3113, 0.6521], ["O", 0.4146, 0.9431, 0.725], ["B", 0.8964, 0.8272, 0.7612], ["Y", 0.9961, 0.1592, 0.9292], ["Y", 0.1718, 0.5614, 0.675], ["O", 0.6728, 0.3724, 0.9652], ["O", 0.0283, 0.9786, 0.6382], ["O", 0.1311, 0.8216, 0.6397], ["Y", 0.0908, 0.077, 0.7869], ["O", 0.6762, 0.8407, 0.6418], ["Y", 0.1711, 0.8966, 0.722], ["B", 0.3392, 0.5366, 0.7215], ["O", 0.4907, 0.2632, 0.7343], ["B", 0.8246, 0.3598, 0.7903], ["O", 0.4455, 0.6871, 0.8234], ["O", 0.4912, 0.3084, 0.6833], ["B", 0.9801, 0.32, 0.6492], ["N", 0.763, 0.4475, 0.7936], ["O", 0.6885, 0.8421, 0.9654], ["O", 0.3813, 0.9486, 0.8814], ["B", 0.6332, 0.1251, 0.774], ["O", 0.0025, 0.4967, 0.9656], ["N", 0.9771, 0.2016, 0.7708], ["Y", 0.7767, 0.646, 0.8153], ["O", 0.8734, 0.8552, 0.7901], ["O", 0.8564, 0.1907, 0.7221], ["B", 0.77, 0.8349, 0.8783], ["B", 0.7458, 0.6903, 0.7198], ["O", 0.711, 0.0932, 0.9192], ["O", 0.9896, 0.3253, 0.6813], ["B", 0.3433, 0.5952, 0.8746], ["Y", 0.4096, 0.8219, 0.7638], ["O", 0.0435, 0.669, 0.9081], ["Y", 0.7393, 0.0265, 0.6789], ["N", 0.7977, 0.8658, 0.9062], ["N", 0.5335, 0.507, 0.9626], ["N", 0.2535, 0.6511, 0.8587], ["Y", 0.5405, 0.6365, 0.6739], ["O", 0.9975, 0.0046, 0.9619], ["O", 0.1638, 0.8512, 0.9611], ["N", 0.3103, 0.4665, 0.6951], ["O", 0.7767, 0.8182, 0.7027], ["N", 0.3602, 0.688, 0.6417], ["B", 0.19, 0.8219, 0.7987], ["B", 0.0503, 0.5553, 0.9131], ["Y", 0.5306, 0.2731, 0.8178], ["Y", 0.3406, 0.4722, 0.9384], ["O", 0.8697, 0.7124, 0.6397], ["O", 0.24, 0.769, 0.6952], ["N", 0.5373, 0.0203, 0.9592], ["Y", 0.69, 0.211, 0.8805], ["B", 0.3886, 0.852, 0.7015], ["O", 0.0043, 0.8485, 0.6832], ["Y", 0.1456, 0.8209, 0.8668], ["O", 0.9567, 0.0457, 0.6876]]}, "structure_after_r2scan": {"lattice_angstrom": [[9.228, 5.328, 0.0], [-9.228, 5.328, 0.0], [0.0, 0.0, 45.422]], "sites_fractional": [["Si", 0.9995, 0.4964, 0.6029], ["Si", 0.1607, 0.8293, 0.6039], ["Si", 0.0049, 0.9969, 0.603], ["Si", 0.1561, 0.3288, 0.603], ["Si", 0.3376, 0.6665, 0.6039], ["Si", 0.3347, 0.1692, 0.6032], ["Si", 0.5012, 0.492, 0.6036], ["Si", 0.6697, 0.8339, 0.6054], ["Si", 0.4973, 0.9914, 0.6028], ["Si", 0.6608, 0.3265, 0.6024], ["Si", 0.8382, 0.6717, 0.6043], ["Si", 0.8289, 0.1704, 0.602], ["C", 0.1674, 0.6653, 0.5905], ["C", 0.3313, 0.9978, 0.5914], ["C", 0.1674, 0.1664, 0.5897], ["C", 0.3328, 0.4956, 0.5912], ["C", 0.5029, 0.8305, 0.5889], ["C", 0.4993, 0.3305, 0.588], ["C", 0.6665, 0.6649, 0.5913], ["C", 0.836, 0.0017, 0.5914], ["C", 0.6602, 0.1605, 0.5885], ["C", 0.8317, 0.4989, 0.5912], ["C", 0.9999, 0.8316, 0.5876], ["C", 0.9956, 0.3324, 0.5872], ["Si", 0.1667, 0.6664, 0.5484], ["Si", 0.3327, 0.9995, 0.5485], ["Si", 0.1669, 0.1666, 0.548], ["Si", 0.3334, 0.4993, 0.5486], ["Si", 0.5009, 0.8327, 0.5479], ["Si", 0.4998, 0.3329, 0.5473], ["Si", 0.6664, 0.6665, 0.5487], ["Si", 0.8337, 0.0002, 0.5486], ["Si", 0.6652, 0.1652, 0.5474], ["Si", 0.8332, 0.5001, 0.5485], ["Si", 1.0, 0.8328, 0.5473], ["Si", 0.9992, 0.3332, 0.547], ["C", 0.1667, 0.5, 0.5342], ["C", 0.3333, 0.8333, 0.5342], ["C", 0.1667, 1.0, 0.5342], ["C", 0.3333, 0.3333, 0.5342], ["C", 0.5, 0.6667, 0.5342], ["C", 0.5, 0.1667, 0.5342], ["C", 0.6667, 0.5, 0.5342], ["C", 0.8333, 0.8333, 0.5342], ["C", 0.6667, 1.0, 0.5342], ["C", 0.8333, 0.3333, 0.5342], ["C", 0.0, 0.6667, 0.5342], ["C", 0.0, 0.1667, 0.5342], ["Si", 0.1667, 0.5, 0.4925], ["Si", 0.3333, 0.8333, 0.4925], ["Si", 0.1667, 1.0, 0.4925], ["Si", 0.3333, 0.3333, 0.4925], ["Si", 0.5, 0.6667, 0.4925], ["Si", 0.5, 0.1667, 0.4925], ["Si", 0.6667, 0.5, 0.4925], ["Si", 0.8333, 0.8333, 0.4925], ["Si", 0.6667, 1.0, 0.4925], ["Si", 0.8333, 0.3333, 0.4925], ["Si", 0.0, 0.6667, 0.4925], ["Si", 0.0, 0.1667, 0.4925], ["C", 0.1667, 0.6667, 0.4786], ["C", 0.3333, 0.0, 0.4786], ["C", 0.1667, 0.1667, 0.4786], ["C", 0.3333, 0.5, 0.4786], ["C", 0.5, 0.8333, 0.4786], ["C", 0.5, 0.3333, 0.4786], ["C", 0.6667, 0.6667, 0.4786], ["C", 0.8333, 0.0, 0.4786], ["C", 0.6667, 0.1667, 0.4786], ["C", 0.8333, 0.5, 0.4786], ["C", 0.0, 0.8333, 0.4786], ["C", 0.0, 0.3333, 0.4786], ["Si", 0.1667, 0.6667, 0.437], ["Si", 0.3333, 0.0, 0.437], ["Si", 0.1667, 0.1667, 0.437], ["Si", 0.3333, 0.5, 0.437], ["Si", 0.5, 0.8333, 0.437], ["Si", 0.5, 0.3333, 0.437], ["Si", 0.6667, 0.6667, 0.437], ["Si", 0.8333, 0.0, 0.437], ["Si", 0.6667, 0.1667, 0.437], ["Si", 0.8333, 0.5, 0.437], ["Si", 0.0, 0.8333, 0.437], ["Si", 0.0, 0.3333, 0.437], ["C", 1.0, 0.5, 0.4233], ["C", 0.1667, 0.8333, 0.4233], ["C", 0.0, 0.0, 0.4233], ["C", 0.1667, 0.3333, 0.4233], ["C", 0.3333, 0.6667, 0.4233], ["C", 0.3333, 0.1667, 0.4233], ["C", 0.5, 0.5, 0.4233], ["C", 0.6667, 0.8333, 0.4233], ["C", 0.5, 1.0, 0.4233], ["C", 0.6667, 0.3333, 0.4233], ["C", 0.8333, 0.6667, 0.4233], ["C", 0.8333, 0.1667, 0.4233], ["Si", 1.0, 0.5, 0.3816], ["Si", 0.1667, 0.8333, 0.3816], ["Si", 0.0, 0.0, 0.3816], ["Si", 0.1667, 0.3333, 0.3816], ["Si", 0.3333, 0.6667, 0.3816], ["Si", 0.3333, 0.1667, 0.3816], ["Si", 0.5, 0.5, 0.3816], ["Si", 0.6667, 0.8333, 0.3816], ["Si", 0.5, 1.0, 0.3816], ["Si", 0.6667, 0.3333, 0.3816], ["Si", 0.8333, 0.6667, 0.3816], ["Si", 0.8333, 0.1667, 0.3816], ["C", 0.1667, 0.6667, 0.3677], ["C", 0.3333, 0.0, 0.3677], ["C", 0.1667, 0.1667, 0.3677], ["C", 0.3333, 0.5, 0.3677], ["C", 0.5, 0.8333, 0.3677], ["C", 0.5, 0.3333, 0.3677], ["C", 0.6667, 0.6667, 0.3677], ["C", 0.8333, 0.0, 0.3677], ["C", 0.6667, 0.1667, 0.3677], ["C", 0.8333, 0.5, 0.3677], ["C", 0.0, 0.8333, 0.3677], ["C", 0.0, 0.3333, 0.3677], ["H", 0.1667, 0.6667, 0.3442], ["H", 0.3333, 0.0, 0.3442], ["H", 0.1667, 0.1667, 0.3442], ["H", 0.3333, 0.5, 0.3442], ["H", 0.5, 0.8333, 0.3442], ["H", 0.5, 0.3333, 0.3442], ["H", 0.6667, 0.6667, 0.3442], ["H", 0.8333, 0.0, 0.3442], ["H", 0.6667, 0.1667, 0.3442], ["H", 0.8333, 0.5, 0.3442], ["H", 0.0, 0.8333, 0.3442], ["H", 0.0, 0.3333, 0.3442], ["Si", 0.0002, 0.5026, 0.0021], ["Si", 0.1677, 0.8379, 0.9976], ["Si", 0.0003, 0.0041, 0.9988], ["Si", 0.1589, 0.3358, 0.0006], ["Si", 0.3404, 0.6715, 0.9978], ["Si", 0.3361, 0.1721, 0.9998], ["Si", 0.5052, 0.5021, 0.0001], ["Si", 0.671, 0.8353, 0.0008], ["Si", 0.5057, 0.0043, 0.9985], ["Si", 0.6665, 0.3399, 0.0009], ["Si", 0.8295, 0.6644, 0.0013], ["Si", 0.8302, 0.1694, 0.002], ["C", 0.1708, 0.6716, 0.0121], ["C", 0.3354, 0.0016, 0.0124], ["C", 0.1659, 0.1699, 0.0129], ["C", 0.3338, 0.5015, 0.0125], ["C", 0.5029, 0.8368, 0.0132], ["C", 0.5002, 0.3352, 0.0151], ["C", 0.668, 0.6691, 0.0152], ["C", 0.8359, 0.0046, 0.014], ["C", 0.6657, 0.1714, 0.0139], ["C", 0.8352, 0.5028, 0.015], ["C", 0.9993, 0.8351, 0.0121], ["C", 0.9955, 0.3345, 0.0155], ["Si", 0.1683, 0.6684, 0.0547], ["Si", 0.334, 0.9997, 0.0546], ["Si", 0.1664, 0.1672, 0.0549], ["Si", 0.3338, 0.5002, 0.0548], ["Si", 0.4999, 0.8337, 0.055], ["Si", 0.4998, 0.3334, 0.0558], ["Si", 0.6667, 0.6668, 0.0559], ["Si", 0.8342, 0.0008, 0.0555], ["Si", 0.6658, 0.1674, 0.0555], ["Si", 0.8334, 0.5003, 0.056], ["Si", 0.9998, 0.8336, 0.0548], ["Si", 0.9989, 0.333, 0.0563], ["C", 0.1667, 0.5, 0.0692], ["C", 0.3333, 0.8333, 0.0692], ["C", 0.1667, 1.0, 0.0692], ["C", 0.3333, 0.3333, 0.0692], ["C", 0.5, 0.6667, 0.0692], ["C", 0.5, 0.1667, 0.0692], ["C", 0.6667, 0.5, 0.0692], ["C", 0.8333, 0.8333, 0.0692], ["C", 0.6667, 1.0, 0.0692], ["C", 0.8333, 0.3333, 0.0692], ["C", 0.0, 0.6667, 0.0692], ["C", 0.0, 0.1667, 0.0692], ["Si", 0.1667, 0.5, 0.1109], ["Si", 0.3333, 0.8333, 0.1109], ["Si", 0.1667, 1.0, 0.1109], ["Si", 0.3333, 0.3333, 0.1109], ["Si", 0.5, 0.6667, 0.1109], ["Si", 0.5, 0.1667, 0.1109], ["Si", 0.6667, 0.5, 0.1109], ["Si", 0.8333, 0.8333, 0.1109], ["Si", 0.6667, 1.0, 0.1109], ["Si", 0.8333, 0.3333, 0.1109], ["Si", 0.0, 0.6667, 0.1109], ["Si", 0.0, 0.1667, 0.1109], ["C", 0.1667, 0.6667, 0.1248], ["C", 0.3333, 0.0, 0.1248], ["C", 0.1667, 0.1667, 0.1248], ["C", 0.3333, 0.5, 0.1248], ["C", 0.5, 0.8333, 0.1248], ["C", 0.5, 0.3333, 0.1248], ["C", 0.6667, 0.6667, 0.1248], ["C", 0.8333, 0.0, 0.1248], ["C", 0.6667, 0.1667, 0.1248], ["C", 0.8333, 0.5, 0.1248], ["C", 0.0, 0.8333, 0.1248], ["C", 0.0, 0.3333, 0.1248], ["Si", 0.1667, 0.6667, 0.1663], ["Si", 0.3333, 0.0, 0.1663], ["Si", 0.1667, 0.1667, 0.1663], ["Si", 0.3333, 0.5, 0.1663], ["Si", 0.5, 0.8333, 0.1663], ["Si", 0.5, 0.3333, 0.1663], ["Si", 0.6667, 0.6667, 0.1663], ["Si", 0.8333, 0.0, 0.1663], ["Si", 0.6667, 0.1667, 0.1663], ["Si", 0.8333, 0.5, 0.1663], ["Si", 0.0, 0.8333, 0.1663], ["Si", 0.0, 0.3333, 0.1663], ["C", 1.0, 0.5, 0.18], ["C", 0.1667, 0.8333, 0.18], ["C", 0.0, 0.0, 0.18], ["C", 0.1667, 0.3333, 0.18], ["C", 0.3333, 0.6667, 0.18], ["C", 0.3333, 0.1667, 0.18], ["C", 0.5, 0.5, 0.18], ["C", 0.6667, 0.8333, 0.18], ["C", 0.5, 1.0, 0.18], ["C", 0.6667, 0.3333, 0.18], ["C", 0.8333, 0.6667, 0.18], ["C", 0.8333, 0.1667, 0.18], ["Si", 1.0, 0.5, 0.2217], ["Si", 0.1667, 0.8333, 0.2217], ["Si", 0.0, 0.0, 0.2217], ["Si", 0.1667, 0.3333, 0.2217], ["Si", 0.3333, 0.6667, 0.2217], ["Si", 0.3333, 0.1667, 0.2217], ["Si", 0.5, 0.5, 0.2217], ["Si", 0.6667, 0.8333, 0.2217], ["Si", 0.5, 1.0, 0.2217], ["Si", 0.6667, 0.3333, 0.2217], ["Si", 0.8333, 0.6667, 0.2217], ["Si", 0.8333, 0.1667, 0.2217], ["C", 0.1667, 0.6667, 0.2356], ["C", 0.3333, 0.0, 0.2356], ["C", 0.1667, 0.1667, 0.2356], ["C", 0.3333, 0.5, 0.2356], ["C", 0.5, 0.8333, 0.2356], ["C", 0.5, 0.3333, 0.2356], ["C", 0.6667, 0.6667, 0.2356], ["C", 0.8333, 0.0, 0.2356], ["C", 0.6667, 0.1667, 0.2356], ["C", 0.8333, 0.5, 0.2356], ["C", 0.0, 0.8333, 0.2356], ["C", 0.0, 0.3333, 0.2356], ["H", 0.1667, 0.6667, 0.2592], ["H", 0.3333, 0.0, 0.2592], ["H", 0.1667, 0.1667, 0.2592], ["H", 0.3333, 0.5, 0.2592], ["H", 0.5, 0.8333, 0.2592], ["H", 0.5, 0.3333, 0.2592], ["H", 0.6667, 0.6667, 0.2592], ["H", 0.8333, 0.0, 0.2592], ["H", 0.6667, 0.1667, 0.2592], ["H", 0.8333, 0.5, 0.2592], ["H", 0.0, 0.8333, 0.2592], ["H", 0.0, 0.3333, 0.2592], ["B", 0.8315, 0.489, 0.8586], ["N", 0.771, 0.2456, 0.7655], ["O", 0.9053, 0.438, 0.7152], ["O", 0.016, 0.9342, 0.7473], ["Y", 0.1766, 0.2178, 0.674], ["O", 0.3323, 0.089, 0.8467], ["O", 0.195, 0.8191, 0.7687], ["O", 0.8143, 0.1665, 0.9647], ["O", 0.3244, 0.1953, 0.776], ["O", 0.4098, 0.6408, 0.9007], ["Y", 0.5598, 0.8279, 0.9312], ["B", 0.0078, 0.8349, 0.6492], ["N", 0.808, 0.6862, 0.7479], ["N", 0.5038, 0.1254, 0.7774], ["B", 0.5803, 0.368, 0.9113], ["N", 0.1274, 0.3464, 0.9635], ["B", 0.8739, 0.3075, 0.7021], ["N", 0.1106, 0.3139, 0.6391], ["B", 0.45, 0.8289, 0.6533], ["O", 0.525, 0.5039, 0.8196], ["O", 0.4977, 0.9641, 0.6393], ["O", 0.9087, 0.6327, 0.8517], ["O", 0.2244, 0.2566, 0.918], ["B", 0.8744, 0.2068, 0.7518], ["O", 0.9383, 0.3513, 0.8072], ["B", 0.6637, 0.4972, 0.9553], ["N", 0.4977, 0.8418, 0.6843], ["O", 0.8104, 0.0981, 0.8543], ["O", 0.6472, 0.5601, 0.7078], ["O", 0.3399, 0.175, 0.9645], ["B", 0.7212, 0.2544, 0.6544], ["O", 0.277, 0.1159, 0.7056], ["B", 0.4228, 0.0355, 0.8569], ["O", 0.7268, 0.2368, 0.6848], ["Y", 0.0817, 0.4072, 0.8531], ["B", 0.9163, 0.9025, 0.692], ["O", 0.2942, 0.7728, 0.8101], ["O", 0.8982, 0.4168, 0.8706], ["N", 0.5568, 0.0814, 0.8421], ["B", 0.9532, 0.141, 0.8513], ["N", 0.0667, 0.437, 0.9185], ["N", 0.8211, 0.2077, 0.6396], ["N", 0.0321, 0.1951, 0.824], ["B", 0.6821, 0.1001, 0.9492], ["O", 0.6284, 0.9881, 0.7807], ["O", 0.5148, 0.4647, 0.6403], ["B", 0.4382, 0.5413, 0.8339], ["O", 0.1383, 0.9624, 0.9004], ["O", 0.6865, 0.4041, 0.8538], ["N", 0.6302, 0.299, 0.6402], ["B", 0.4179, 0.2239, 0.7067], ["O", 0.733, 0.7996, 0.8505], ["B", 0.977, 0.2433, 0.7993], ["O", 0.3612, 0.6739, 0.9616], ["O", 0.675, 0.4951, 0.921], ["B", 0.0667, 0.4276, 0.9512], ["O", 0.8077, 0.6368, 0.9645], ["Y", 0.2669, 0.2122, 0.8772], ["Y", 0.9589, 0.8132, 0.934], ["B", 0.4322, 0.1854, 0.7618], ["O", 0.116, 0.8512, 0.817], ["O", 0.0375, 0.1883, 0.8763], ["Y", 0.3405, 0.0356, 0.9332], ["O", 0.0006, 0.4727, 0.6392], ["Y", 0.6431, 0.9393, 0.8267], ["Y", 0.7342, 0.4413, 0.739], ["B", 0.3242, 0.6983, 0.8315], ["N", 0.3738, 0.6188, 0.7442], ["O", 0.3543, 0.2029, 0.6397], ["N", 0.3412, 0.4691, 0.8584], ["N", 0.4926, 0.2384, 0.9009], ["B", 0.5002, 0.31, 0.6519], ["O", 0.4136, 0.9378, 0.7251], ["B", 0.8959, 0.8233, 0.7614], ["Y", 0.994, 0.1567, 0.9289], ["Y", 0.1731, 0.5566, 0.6743], ["O", 0.6721, 0.3707, 0.9653], ["O", 0.0289, 0.9783, 0.6384], ["O", 0.13, 0.8197, 0.6398], ["Y", 0.0908, 0.0734, 0.7864], ["O", 0.6754, 0.8391, 0.6418], ["Y", 0.1708, 0.8914, 0.7215], ["B", 0.3388, 0.5303, 0.7216], ["O", 0.4894, 0.256, 0.734], ["B", 0.8238, 0.3546, 0.7897], ["O", 0.4455, 0.6818, 0.8237], ["O", 0.4907, 0.3074, 0.6833], ["B", 0.9784, 0.318, 0.6491], ["N", 0.7604, 0.4408, 0.7932], ["O", 0.6868, 0.8404, 0.9655], ["O", 0.3796, 0.9449, 0.8812], ["B", 0.6313, 0.1186, 0.7734], ["O", 0.0026, 0.4937, 0.9656], ["N", 0.9747, 0.1943, 0.7705], ["Y", 0.772, 0.6394, 0.8144], ["O", 0.8719, 0.8523, 0.7901], ["O", 0.8537, 0.1841, 0.7219], ["B", 0.7687, 0.8294, 0.8782], ["B", 0.7442, 0.6853, 0.7205], ["O", 0.7073, 0.0884, 0.9193], ["O", 0.9876, 0.3223, 0.6813], ["B", 0.3426, 0.5917, 0.8747], ["Y", 0.4077, 0.814, 0.7633], ["O", 0.0398, 0.6631, 0.9079], ["Y", 0.7378, 0.0234, 0.6781], ["N", 0.8013, 0.8636, 0.906], ["N", 0.5328, 0.505, 0.963], ["N", 0.2546, 0.6485, 0.8588], ["Y", 0.5411, 0.6329, 0.6737], ["O", 0.9968, 0.0036, 0.9619], ["O", 0.1634, 0.8504, 0.9612], ["N", 0.3107, 0.4625, 0.695], ["O", 0.7763, 0.8136, 0.7035], ["N", 0.3606, 0.6861, 0.6415], ["B", 0.1899, 0.8164, 0.7984], ["B", 0.0439, 0.5478, 0.9128], ["Y", 0.5285, 0.2672, 0.8172], ["Y", 0.3407, 0.4658, 0.9384], ["O", 0.8687, 0.7117, 0.6397], ["O", 0.2393, 0.762, 0.6957], ["N", 0.5356, 0.0184, 0.9596], ["Y", 0.6898, 0.2061, 0.8802], ["B", 0.3884, 0.8464, 0.7016], ["O", 0.0027, 0.8449, 0.6833], ["Y", 0.1442, 0.8166, 0.8668], ["O", 0.9539, 0.041, 0.6879]]}, "definitions": "The barrier for holes is the channel's valence edge less the insulator's, and that for electrons is the insulator's conduction edge less the channel's. By our own rule, the glass's valence edge passes over one filled level for every 20 anions, which in oxides usually puts it 0.2 to 0.7 eV under the highest, and with nitrogen can put it further. Its conduction edge passes over up to as many empty levels that are spread over fewer than ten atoms.", "run_times": ["r²SCAN and HSE06 on the channel's crystal (8 atoms): 8 s on 16 vCPUs (Intel Xeon).", "melt, quench and vibrations of the glass with PET-MAD, 6 runs (120 atoms): 2,911 to 3,081 s each on 4 vCPUs (AMD EPYC).", "r²SCAN relaxation of the glass in the DFT code, 6 runs (120 atoms): 282 to 682 s each on 16 vCPUs (Intel Xeon).", "levels of the glass in the DFT code, once with HSE06 and twice with dielectric-dependent PBE0, 6 runs (120 atoms): 299 to 639 s each on 16 vCPUs (Intel Xeon).", "melt and quench of the insulator on the channel with PET-MAD, 10 runs (294 atoms): 833 to 1,771 s each on 16 vCPUs (AMD EPYC, Intel Xeon).", "r²SCAN relaxation of the stack in the DFT code, 10 runs (390 atoms): 203 to 531 s each on 16 vCPUs (Intel Xeon)."]}